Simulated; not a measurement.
{"step": "CCC* → C2* + C*", "face": "Al₃Ti(110)", "about": "Part of a network of reactions for the thermal atomic layer deposition of Al3Ti on itself. The slab was cut from the crystal at rev-vdW-DF2's lattice (a = 3.833, c = 8.610 Å), and is 8.1 Å thick, with its lowest 57% of atoms held and Al outermost. In rev-vdW-DF2 it had the lowest surface energy of 23 endings of 9 low-index faces that aren't polar, each in its smallest cell, at chemical potentials midway between those of the film's equilibria with its two neighbouring solids. In rev-vdW-DF2's tests of this slab with Cl, CO and an adatom, a finer k-mesh than the energies' moved an energy of adsorption by up to 0.03 eV (1.9%), a wider cell (where the site was the same) by 0.007 eV (0.5%), and more held layers by 0.07 eV (4.5%), where the percentages are of those energies' mean size.", "method": "Plane-wave PAW DFT in our DFT code. rev-vdW-DF2 made the structures and vibrations, from starts that learned potentials proposed, and r²SCAN+rVV10, optB88-vdW and RPBE are single points on those structures. optB88-vdW is close kin to rev-vdW-DF2, so their agreement shows little, and RPBE has no dispersion, so it binds large fragments too weakly. A star marks what is adsorbed. Each fragment is alone in its cell on a clean face, where a film that grows is crowded and rough. Energies are electronic, with no zero-point energy unless they say so. The slab is Al66Ti18, with its lowest 48 atoms held, in a cell of 1.40 nm² by 22.5 Å, with a dipole correction. Its k-mesh is 2×2 shifted for structures and 3×3 shifted for energies, which are extrapolated from a Gaussian smearing of 0.2 eV. Each energy had a search for lower electronic states. rev-vdW-DF2's also tested for a magnet, and the other methods have spin only where it found one. Wavenumbers are with the slab held still, so by the reduced mass the stretch of a bond to one of its atoms is too low, by up to about half where that atom is much the lighter. Reactants and products are each at their lowest found, and apart, from runs that aren't among those timed here. Atoms count as bonded within 1.22 times the sum of their covalent radii plus 0.1 Å, and hollows of different stacking aren't told apart.", "search": "The learned potential PET-MAD began 18 scans and 40 guesses with the bonds half made, and refined the lowest, which it also tried at 24 other places. Another learned potential climbed from 32 copies of the lowest tops. DFT tried 3 of the lowest paths, and a lower one may exist. Moves between sites and conformers are taken to be faster than the step. One calculator jumped between all these structures, which is the likely cause of any warning on its trajectory's energy.", "known_errors": ["Against 15 barriers of small molecules on Ru, Rh, Ir and NiAl, derived from measurements (three are those of functionals that match molecular beams, one of them RPBE), the mean absolute error was 0.41 eV (46% of the mean size) in rev-vdW-DF2, 0.50 (55%) in r²SCAN+rVV10, 0.35 (39%) in optB88-vdW and 0.16 (18%) in RPBE. On average rev-vdW-DF2 put the 7 from the gas 0.56 eV (77%) too low, the 5 splittings on the surface 0.29 eV (31%) too low and the 3 recombinations 0.28 eV (22%) too high. In rev-vdW-DF2, 29 differences between them of over 0.2 eV (0.87 on average) were 58% off, and 86% had the right sign. So rev-vdW-DF2 missed our pass mark (0.2 eV and 25%, with differences under 50% off and 85% right in sign). RPBE met it. Trends between faces are barely tested. No measured case had a halogen, a precursor or a large ligand, or was on Mo or a silicide.", "No measured case had B, Si, P, a bare cluster or a C–C scission, and the error in an energy of formation grows with each atom.", "A random 162 steps were searched again on PET-MAD alone, about three times as hard and from another seed. In rev-vdW-DF2 its top was over 0.1 eV lower (about 14% of a typical barrier) in 24, and that much higher in 11. Only 10 of the lower ones were converged saddles that lead to the products, and those were at most 0.5 eV lower.", "As a test of the program alone, VASP made r²SCAN+rVV10 single points on the same structures for 1099 steps of smaller fragments without spin. Its barriers differed from our DFT code's by a mean 0.004 eV (0.6% of their mean size), and by at most 0.03."], "outcome": "The top is a saddle that was converged on DFT's forces, with a negative curvature along its mode. DFT relaxations from its two sides gave the structures before and after it. Those could stop at 0.05 eV/Å, so either may be a shelf and no true minimum.", "top_above_the_reactants_eV": {"rev-vdW-DF2": 2.37, "r²SCAN+rVV10": 2.62, "optB88-vdW": 2.35, "RPBE": 2.6, "range": "0.27 eV, 11% of their mean size (0.27 eV without RPBE)"}, "reaction_energy_eV": {"rev-vdW-DF2": 1.58, "r²SCAN+rVV10": 1.74, "optB88-vdW": 1.57, "RPBE": 1.68, "range": "0.17 eV, 10% of their mean size (0.17 eV without RPBE)", "signs": "agree"}, "rates": {"about": "By transition-state theory, at kT/h over the highest in free energy of the top and the two sides, with no tunnelling, diffusion or count of equivalent paths. Where two fragments meet, a constant is per site, and is to be multiplied by both coverages. The adsorbate's atoms vibrate harmonically on a rigid slab, with imaginary modes and those under 50 cm⁻¹ raised to that, which understates the entropy of what is loosely bound.", "°C": [200, 300, 400], "forward": {"rev-vdW-DF2_zero_point_change_to_the_top_eV": -0.09, "rev-vdW-DF2_prefactor_over_the_top_at_300_°C_per_s": "1.0e+13", "log10_rate_constant_per_s": {"rev-vdW-DF2": [-11.4, -7.0, -4.0], "r²SCAN+rVV10": [-14.0, -9.2, -5.9], "optB88-vdW": [-11.2, -6.9, -3.9], "RPBE": [-13.8, -9.1, -5.8], "range": [2.8, 2.3, 2.0], "range_without_RPBE": [2.8, 2.3, 2.0]}}, "backward": {"rev-vdW-DF2_zero_point_change_to_the_top_eV": 0.0, "rev-vdW-DF2_prefactor_over_the_top_at_300_°C_per_s": "7.1e+12", "log10_rate_constant_per_s": {"rev-vdW-DF2": [4.4, 5.9, 6.9], "r²SCAN+rVV10": [3.5, 5.1, 6.3], "optB88-vdW": [4.5, 6.0, 7.0], "RPBE": [3.0, 4.7, 5.9], "range": [1.5, 1.3, 1.1], "range_without_RPBE": [1.0, 0.9, 0.7]}}}, "in_rev-vdW-DF2": {"apart": {"CCC*": "C to 2 Al and 1 Ti (×2); C to 1 Ti", "C*": "C to 3 Al and 1 Ti", "C2*": "C to 2 Al and 1 Ti (×2)"}, "along_the_path": {"before": {"eV_against_the_top_on_the_structures_mesh": -2.39, "parting_C1–C2_Å": 1.31, "bonded": "C to 2 Al and 1 Ti (×2); C to 1 Ti"}, "top": {"eV_against_the_top_on_the_structures_mesh": 0.0, "parting_C1–C2_Å": 2.04, "bonded": "C to 4 Al and 1 Ti; C to 2 Al and 1 Ti (×2)"}, "after": {"eV_against_the_top_on_the_structures_mesh": -0.11, "parting_C1–C2_Å": 2.52, "bonded": "C to 4 Al and 1 Ti; C to 2 Al and 1 Ti (×2)"}}, "at_the_top": {"bonds_to_the_slab_Å": {"C1–Al(s)": [1.93, 2.12, 2.27, 2.35], "C1–Ti(s)": [1.98], "C2–Al(s)": [2.03, 2.19], "C2–Ti(s)": [2.3], "C3–Al(s)": [1.93, 2.02], "C3–Ti(s)": [2.34]}, "own_bonds_Å": {"C2–C3": 1.33}, "bader_charge_e": -4.53, "bader_charges_e": {"C1": -2.22, "C2": -0.92, "C3": -1.38}, "work_function_eV": {"clean": 4.3, "with_it": 4.21}, "d_band_centre_of_the_bonded_atoms_when_clean_eV": 1.23, "largest_move_of_a_slab_atom_Å": 0.91, "wavenumbers_cm-1": "282i 265 349 357 393 457 507 728 1416", "structure_Å": "C1 0.00 0.00 -0.28; C2 -0.38 1.81 0.59; C3 0.67 2.62 0.70; Al(s) -0.57 -0.80 -2.42; Ti(s) 0.85 1.46 -1.32; Al(s) -1.89 1.20 -0.62; Al(s) -0.95 -1.52 0.43; Al(s) 1.96 -0.79 -0.12; Al(s) -0.78 3.92 0.17; Al(s) 2.22 3.59 0.07"}}, "notes_on_the_results": {"doubts": ["The top moves an atom of the slab by 0.91 Å, so it doesn't simply lie on the face as that was cut."]}, "run_times": ["a search for a fragment's poses with the learned potential PET-MAD (87 atoms): 299 s on 16 vCPUs (AMD EPYC).", "a search for a step's saddles with the learned potential PET-MAD (87 atoms): 348 s on 16 vCPUs (AMD EPYC).", "rev-vdW-DF2 search for a saddle and its ends in our DFT code, with the learned potential PET-MAD choosing the steps (87 atoms): 600 s on 16 vCPUs (AMD EPYC).", "rev-vdW-DF2 relaxation of a slab in our DFT code (84 atoms): 22 s on 16 vCPUs (AMD EPYC).", "rev-vdW-DF2 single point on a slab in our DFT code, with a search for lower electronic states, 3 runs (84 to 87 atoms): 23 to 285 s each on 16 vCPUs (AMD EPYC, Intel Xeon).", "r²SCAN+rVV10 single point on a slab in our DFT code, with a search for lower electronic states, 2 runs (84 to 87 atoms): 110 to 327 s each on 16 vCPUs (AMD EPYC, Intel Xeon).", "optB88-vdW single point on a slab in our DFT code, with a search for lower electronic states, 2 runs (84 to 87 atoms): 43 to 49 s each on 16 vCPUs (AMD EPYC, Intel Xeon).", "RPBE single point on a slab in our DFT code, with a search for lower electronic states, 2 runs (84 to 87 atoms): 29 to 31 s each on 16 vCPUs (AMD EPYC).", "searches for saddles and their ends with a learned potential, and not DFT (87 atoms): 22 s on one shared H100.", "rev-vdW-DF2 force constants of an adsorbate by finite differences in our DFT code (87 atoms): 318 s on 16 vCPUs (Intel Xeon)."]}